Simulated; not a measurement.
{"formula": "Sc11Nb3O24", "space_group": "P1", "property": "electric field gradients and quadrupole couplings", "method": {"name": "r²SCAN", "program": "dft", "known_error": "In our tests on 74 crystals, 83 quadrupole couplings of various elements lay typically 10% from the measured ones, and within 25% four times in five, though small ones can be far off."}, "notes": ["The gradients are for atoms at rest. Vzz is the tensor's principal value of largest size. A coupling is the size of eQVzz/h, for the isotope's tabulated quadrupole moment Q (Stone, IAEA, INDC(NDS)-0833, 2021). A site's number counts its element's sites in the structure's order.", "The remaining notes are on the crystal's structure and ground state.", "In a wide-gap oxide of Ti, V, Nb, Ta, Mo or W, the gap in r²SCAN is typically 0 to 15% below the measured edge of absorption, by our tests."], "caution": "Some of these results are doubtful; see the notes after them.", "values": {"sites": {"Sc1": {"Vzz_1e21_V_per_m2": -3.11, "asymmetry": 0.68, "isotope": "45Sc", "quadrupole_coupling_size_MHz": 16.5, "highest_NQR_line_MHz": 3.37}, "Sc2": {"Vzz_1e21_V_per_m2": 4.78, "asymmetry": 0.2, "isotope": "45Sc", "quadrupole_coupling_size_MHz": 25.4, "highest_NQR_line_MHz": 5.43}, "Sc3": {"Vzz_1e21_V_per_m2": 3.55, "asymmetry": 0.74, "isotope": "45Sc", "quadrupole_coupling_size_MHz": 18.9, "highest_NQR_line_MHz": 3.81}, "Sc4": {"Vzz_1e21_V_per_m2": -5.09, "asymmetry": 0.31, "isotope": "45Sc", "quadrupole_coupling_size_MHz": 27.1, "highest_NQR_line_MHz": 5.75}, "Sc5": {"Vzz_1e21_V_per_m2": 3.38, "asymmetry": 0.82, "isotope": "45Sc", "quadrupole_coupling_size_MHz": 18.0, "highest_NQR_line_MHz": 3.58}, "Sc6": {"Vzz_1e21_V_per_m2": 5.15, "asymmetry": 0.83, "isotope": "45Sc", "quadrupole_coupling_size_MHz": 27.4, "highest_NQR_line_MHz": 5.44}, "Sc7": {"Vzz_1e21_V_per_m2": -3.42, "asymmetry": 0.97, "isotope": "45Sc", "quadrupole_coupling_size_MHz": 18.2, "highest_NQR_line_MHz": 3.5}, "Sc8": {"Vzz_1e21_V_per_m2": -5.15, "asymmetry": 0.53, "isotope": "45Sc", "quadrupole_coupling_size_MHz": 27.4, "highest_NQR_line_MHz": 5.7}, "Sc9": {"Vzz_1e21_V_per_m2": 4.1, "asymmetry": 0.89, "isotope": "45Sc", "quadrupole_coupling_size_MHz": 21.8, "highest_NQR_line_MHz": 4.28}, "Sc10": {"Vzz_1e21_V_per_m2": 5.39, "asymmetry": 0.82, "isotope": "45Sc", "quadrupole_coupling_size_MHz": 28.7, "highest_NQR_line_MHz": 5.71}, "Sc11": {"Vzz_1e21_V_per_m2": -4.68, "asymmetry": 0.62, "isotope": "45Sc", "quadrupole_coupling_size_MHz": 24.9, "highest_NQR_line_MHz": 5.12}, "Sc12": {"Vzz_1e21_V_per_m2": 2.97, "asymmetry": 0.21, "isotope": "45Sc", "quadrupole_coupling_size_MHz": 15.8, "highest_NQR_line_MHz": 3.37}, "Sc13": {"Vzz_1e21_V_per_m2": -4.54, "asymmetry": 0.9, "isotope": "45Sc", "quadrupole_coupling_size_MHz": 24.1, "highest_NQR_line_MHz": 4.72}, "Sc14": {"Vzz_1e21_V_per_m2": 3.8, "asymmetry": 0.78, "isotope": "45Sc", "quadrupole_coupling_size_MHz": 20.2, "highest_NQR_line_MHz": 4.05}, "Sc15": {"Vzz_1e21_V_per_m2": 3.22, "asymmetry": 0.64, "isotope": "45Sc", "quadrupole_coupling_size_MHz": 17.1, "highest_NQR_line_MHz": 3.51}, "Sc16": {"Vzz_1e21_V_per_m2": 3.53, "asymmetry": 0.19, "isotope": "45Sc", "quadrupole_coupling_size_MHz": 18.8, "highest_NQR_line_MHz": 4.0}, "Sc17": {"Vzz_1e21_V_per_m2": -5.17, "asymmetry": 0.7, "isotope": "45Sc", "quadrupole_coupling_size_MHz": 27.5, "highest_NQR_line_MHz": 5.58}, "Sc18": {"Vzz_1e21_V_per_m2": 4.33, "asymmetry": 0.61, "isotope": "45Sc", "quadrupole_coupling_size_MHz": 23.0, "highest_NQR_line_MHz": 4.74}, "Sc19": {"Vzz_1e21_V_per_m2": 4.91, "asymmetry": 0.78, "isotope": "45Sc", "quadrupole_coupling_size_MHz": 26.1, "highest_NQR_line_MHz": 5.23}, "Sc20": {"Vzz_1e21_V_per_m2": -4.45, "asymmetry": 0.51, "isotope": "45Sc", "quadrupole_coupling_size_MHz": 23.7, "highest_NQR_line_MHz": 4.94}, "Sc21": {"Vzz_1e21_V_per_m2": -4.78, "asymmetry": 0.66, "isotope": "45Sc", "quadrupole_coupling_size_MHz": 25.4, "highest_NQR_line_MHz": 5.19}, "Sc22": {"Vzz_1e21_V_per_m2": 3.48, "asymmetry": 0.33, "isotope": "45Sc", "quadrupole_coupling_size_MHz": 18.5, "highest_NQR_line_MHz": 3.92}, "Nb1": {"Vzz_1e21_V_per_m2": 14.1, "asymmetry": 0.32, "Vzz_axis": "at 82° to its shortest bond (to O)", "isotope": "93Nb", "quadrupole_coupling_size_MHz": 109, "highest_NQR_line_MHz": 18.0}, "Nb2": {"Vzz_1e21_V_per_m2": 8.9, "asymmetry": 0.46, "Vzz_axis": "at 48° to its shortest bond (to O)", "isotope": "93Nb", "quadrupole_coupling_size_MHz": 68.9, "highest_NQR_line_MHz": 11.3}, "Nb3": {"Vzz_1e21_V_per_m2": 10.1, "asymmetry": 0.52, "Vzz_axis": "at 30° to its shortest bond (to O)", "isotope": "93Nb", "quadrupole_coupling_size_MHz": 78.2, "highest_NQR_line_MHz": 12.7}, "Nb4": {"Vzz_1e21_V_per_m2": 13.0, "asymmetry": 0.46, "Vzz_axis": "at 75° to its shortest bond (to O)", "isotope": "93Nb", "quadrupole_coupling_size_MHz": 101, "highest_NQR_line_MHz": 16.5}, "Nb5": {"Vzz_1e21_V_per_m2": 14.1, "asymmetry": 0.19, "Vzz_axis": "at 78° to its shortest bond (to O)", "isotope": "93Nb", "quadrupole_coupling_size_MHz": 109, "highest_NQR_line_MHz": 18.1}, "Nb6": {"Vzz_1e21_V_per_m2": 9.09, "asymmetry": 0.38, "Vzz_axis": "at 53° to its shortest bond (to O)", "isotope": "93Nb", "quadrupole_coupling_size_MHz": 70.4, "highest_NQR_line_MHz": 11.6}, "O1": {"Vzz_1e21_V_per_m2": -2.45, "asymmetry": 0.62, "isotope": "17O", "quadrupole_coupling_size_MHz": 1.52, "highest_NQR_line_MHz": 0.428}, "O2": {"Vzz_1e21_V_per_m2": 1.08, "asymmetry": 0.49, "isotope": "17O", "quadrupole_coupling_size_MHz": 0.666, "highest_NQR_line_MHz": 0.191}, "O3": {"Vzz_1e21_V_per_m2": 1.78, "asymmetry": 0.48, "isotope": "17O", "quadrupole_coupling_size_MHz": 1.1, "highest_NQR_line_MHz": 0.317}, "O4": {"Vzz_1e21_V_per_m2": 1.88, "asymmetry": 0.36, "isotope": "17O", "quadrupole_coupling_size_MHz": 1.16, "highest_NQR_line_MHz": 0.34}, "O5": {"Vzz_1e21_V_per_m2": 3.0, "asymmetry": 0.57, "isotope": "17O", "quadrupole_coupling_size_MHz": 1.86, "highest_NQR_line_MHz": 0.527}, "O6": {"Vzz_1e21_V_per_m2": 2.74, "asymmetry": 0.96, "isotope": "17O", "quadrupole_coupling_size_MHz": 1.69, "highest_NQR_line_MHz": 0.451}, "O7": {"Vzz_1e21_V_per_m2": 0.82, "asymmetry": 0.26, "isotope": "17O", "quadrupole_coupling_size_MHz": 0.505, "highest_NQR_line_MHz": 0.15}, "O8": {"Vzz_1e21_V_per_m2": 2.32, "asymmetry": 0.89, "isotope": "17O", "quadrupole_coupling_size_MHz": 1.43, "highest_NQR_line_MHz": 0.387}, "O9": {"Vzz_1e21_V_per_m2": 1.72, "asymmetry": 0.51, "isotope": "17O", "quadrupole_coupling_size_MHz": 1.06, "highest_NQR_line_MHz": 0.305}, "O10": {"Vzz_1e21_V_per_m2": 1.8, "asymmetry": 0.67, "isotope": "17O", "quadrupole_coupling_size_MHz": 1.12, "highest_NQR_line_MHz": 0.312}, "O11": {"Vzz_1e21_V_per_m2": -1.1, "asymmetry": 0.44, "isotope": "17O", "quadrupole_coupling_size_MHz": 0.683, "highest_NQR_line_MHz": 0.198}, "O12": {"Vzz_1e21_V_per_m2": 1.93, "asymmetry": 0.39, "isotope": "17O", "quadrupole_coupling_size_MHz": 1.2, "highest_NQR_line_MHz": 0.349}, "O13": {"Vzz_1e21_V_per_m2": 3.78, "asymmetry": 0.55, "isotope": "17O", "quadrupole_coupling_size_MHz": 2.34, "highest_NQR_line_MHz": 0.668}, "O14": {"Vzz_1e21_V_per_m2": 1.88, "asymmetry": 0.39, "isotope": "17O", "quadrupole_coupling_size_MHz": 1.17, "highest_NQR_line_MHz": 0.34}, "O15": {"Vzz_1e21_V_per_m2": 2.66, "asymmetry": 0.61, "isotope": "17O", "quadrupole_coupling_size_MHz": 1.65, "highest_NQR_line_MHz": 0.465}, "O16": {"Vzz_1e21_V_per_m2": 3.62, "asymmetry": 0.5, "isotope": "17O", "quadrupole_coupling_size_MHz": 2.24, "highest_NQR_line_MHz": 0.643}, "O17": {"Vzz_1e21_V_per_m2": -0.97, "asymmetry": 0.58, "isotope": "17O", "quadrupole_coupling_size_MHz": 0.598, "highest_NQR_line_MHz": 0.17}, "O18": {"Vzz_1e21_V_per_m2": -1.0, "asymmetry": 0.9, "isotope": "17O", "quadrupole_coupling_size_MHz": 0.621, "highest_NQR_line_MHz": 0.167}, "O19": {"Vzz_1e21_V_per_m2": -0.83, "asymmetry": 0.98, "isotope": "17O", "quadrupole_coupling_size_MHz": 0.514, "highest_NQR_line_MHz": 0.136}, "O20": {"Vzz_1e21_V_per_m2": 1.43, "asymmetry": 0.55, "isotope": "17O", "quadrupole_coupling_size_MHz": 0.883, "highest_NQR_line_MHz": 0.252}, "O21": {"Vzz_1e21_V_per_m2": 2.48, "asymmetry": 0.68, "isotope": "17O", "quadrupole_coupling_size_MHz": 1.54, "highest_NQR_line_MHz": 0.428}, "O22": {"Vzz_1e21_V_per_m2": -1.72, "asymmetry": 0.7, "isotope": "17O", "quadrupole_coupling_size_MHz": 1.06, "highest_NQR_line_MHz": 0.296}, "O23": {"Vzz_1e21_V_per_m2": -2.86, "asymmetry": 0.75, "isotope": "17O", "quadrupole_coupling_size_MHz": 1.77, "highest_NQR_line_MHz": 0.488}, "O24": {"Vzz_1e21_V_per_m2": 2.25, "asymmetry": 0.89, "isotope": "17O", "quadrupole_coupling_size_MHz": 1.39, "highest_NQR_line_MHz": 0.374}, "O25": {"Vzz_1e21_V_per_m2": -2.4, "asymmetry": 0.53, "isotope": "17O", "quadrupole_coupling_size_MHz": 1.49, "highest_NQR_line_MHz": 0.425}, "O26": {"Vzz_1e21_V_per_m2": -1.86, "asymmetry": 0.63, "isotope": "17O", "quadrupole_coupling_size_MHz": 1.15, "highest_NQR_line_MHz": 0.323}, "O27": {"Vzz_1e21_V_per_m2": 1.1, "asymmetry": 0.79, "isotope": "17O", "quadrupole_coupling_size_MHz": 0.682, "highest_NQR_line_MHz": 0.187}, "O28": {"Vzz_1e21_V_per_m2": 1.65, "asymmetry": 0.82, "isotope": "17O", "quadrupole_coupling_size_MHz": 1.02, "highest_NQR_line_MHz": 0.279}, "O29": {"Vzz_1e21_V_per_m2": 2.83, "asymmetry": 0.25, "isotope": "17O", "quadrupole_coupling_size_MHz": 1.75, "highest_NQR_line_MHz": 0.518}, "O30": {"Vzz_1e21_V_per_m2": 2.04, "asymmetry": 0.59, "isotope": "17O", "quadrupole_coupling_size_MHz": 1.26, "highest_NQR_line_MHz": 0.358}, "O31": {"Vzz_1e21_V_per_m2": 2.81, "asymmetry": 0.81, "isotope": "17O", "quadrupole_coupling_size_MHz": 1.74, "highest_NQR_line_MHz": 0.475}, "O32": {"Vzz_1e21_V_per_m2": 0.86, "asymmetry": 0.46, "isotope": "17O", "quadrupole_coupling_size_MHz": 0.529, "highest_NQR_line_MHz": 0.153}, "O33": {"Vzz_1e21_V_per_m2": -2.68, "asymmetry": 0.99, "isotope": "17O", "quadrupole_coupling_size_MHz": 1.66, "highest_NQR_line_MHz": 0.44}, "O34": {"Vzz_1e21_V_per_m2": 2.85, "asymmetry": 0.92, "isotope": "17O", "quadrupole_coupling_size_MHz": 1.76, "highest_NQR_line_MHz": 0.472}, "O35": {"Vzz_1e21_V_per_m2": 1.92, "asymmetry": 0.21, "isotope": "17O", "quadrupole_coupling_size_MHz": 1.19, "highest_NQR_line_MHz": 0.353}, "O36": {"Vzz_1e21_V_per_m2": 1.65, "asymmetry": 0.71, "isotope": "17O", "quadrupole_coupling_size_MHz": 1.02, "highest_NQR_line_MHz": 0.284}, "O37": {"Vzz_1e21_V_per_m2": 1.72, "asymmetry": 0.64, "isotope": "17O", "quadrupole_coupling_size_MHz": 1.06, "highest_NQR_line_MHz": 0.298}, "O38": {"Vzz_1e21_V_per_m2": 1.87, "asymmetry": 0.45, "isotope": "17O", "quadrupole_coupling_size_MHz": 1.15, "highest_NQR_line_MHz": 0.334}, "O39": {"Vzz_1e21_V_per_m2": -1.39, "asymmetry": 0.22, "isotope": "17O", "quadrupole_coupling_size_MHz": 0.862, "highest_NQR_line_MHz": 0.256}, "O40": {"Vzz_1e21_V_per_m2": 3.69, "asymmetry": 0.6, "isotope": "17O", "quadrupole_coupling_size_MHz": 2.28, "highest_NQR_line_MHz": 0.645}, "O41": {"Vzz_1e21_V_per_m2": 2.95, "asymmetry": 0.81, "isotope": "17O", "quadrupole_coupling_size_MHz": 1.83, "highest_NQR_line_MHz": 0.498}, "O42": {"Vzz_1e21_V_per_m2": -1.09, "asymmetry": 0.64, "isotope": "17O", "quadrupole_coupling_size_MHz": 0.675, "highest_NQR_line_MHz": 0.189}, "O43": {"Vzz_1e21_V_per_m2": 1.22, "asymmetry": 0.89, "isotope": "17O", "quadrupole_coupling_size_MHz": 0.755, "highest_NQR_line_MHz": 0.203}, "O44": {"Vzz_1e21_V_per_m2": -1.57, "asymmetry": 0.52, "isotope": "17O", "quadrupole_coupling_size_MHz": 0.971, "highest_NQR_line_MHz": 0.278}, "O45": {"Vzz_1e21_V_per_m2": 2.53, "asymmetry": 0.73, "isotope": "17O", "quadrupole_coupling_size_MHz": 1.57, "highest_NQR_line_MHz": 0.434}, "O46": {"Vzz_1e21_V_per_m2": -1.61, "asymmetry": 0.71, "isotope": "17O", "quadrupole_coupling_size_MHz": 0.997, "highest_NQR_line_MHz": 0.277}, "O47": {"Vzz_1e21_V_per_m2": -2.93, "asymmetry": 0.67, "isotope": "17O", "quadrupole_coupling_size_MHz": 1.81, "highest_NQR_line_MHz": 0.507}, "O48": {"Vzz_1e21_V_per_m2": 1.94, "asymmetry": 0.48, "isotope": "17O", "quadrupole_coupling_size_MHz": 1.2, "highest_NQR_line_MHz": 0.345}}}, "structure": {"cell": {"a": 6.071, "b": 6.115, "c": 23.563, "alpha": 92.93, "beta": 92.93, "gamma": 99.26}, "sites": [["Sc", "1a", 0, 0, 0], ["Sc", "1a", 0.0055, 0.8263, 0.1546], ["Sc", "1a", 0.0232, 0.6618, 0.3032], ["Sc", "1a", 0.0427, 0.3941, 0.5692], ["Sc", "1a", 0.0479, 0.1536, 0.8674], ["Sc", "1a", 0.2276, 0.7498, 0.687], ["Sc", "1a", 0.234, 0.5146, 0.9823], ["Sc", "1a", 0.2733, 0.8998, 0.5533], ["Sc", "1a", 0.2733, 0.4138, 0.1175], ["Sc", "1a", 0.3013, 0.6387, 0.8267], ["Sc", "1a", 0.477, 0.0064, 0.9364], ["Sc", "1a", 0.4869, 0.7766, 0.2312], ["Sc", "1a", 0.5118, 0.5088, 0.4986], ["Sc", "1a", 0.5145, 0.1569, 0.8043], ["Sc", "1a", 0.5517, 0.6571, 0.3664], ["Sc", "1a", 0.7315, 0.2608, 0.1857], ["Sc", "1a", 0.7381, 0.0229, 0.4815], ["Sc", "1a", 0.7719, 0.4114, 0.0548], ["Sc", "1a", 0.8048, 0.1451, 0.326], ["Sc", "1a", 0.8108, 0.91, 0.6149], ["Sc", "1a", 0.9805, 0.5099, 0.4354], ["Sc", "1a", 0.9827, 0.2716, 0.7312], ["Nb", "1a", 0.2561, 0.2452, 0.2491], ["Nb", "1a", 0.2724, 0.0849, 0.404], ["Nb", "1a", 0.5113, 0.3189, 0.6517], ["Nb", "1a", 0.5437, 0.8928, 0.0755], ["Nb", "1a", 0.7535, 0.7491, 0.7492], ["Nb", "1a", 0.7675, 0.5817, 0.9041], ["O", "1a", 0.0245, 0.6197, 0.7584], ["O", "1a", 0.0499, 0.5076, 0.8791], ["O", "1a", 0.0536, 0.7042, 0.608], ["O", "1a", 0.0845, 0.3039, 0.0453], ["O", "1a", 0.1282, 0.1694, 0.172], ["O", "1a", 0.1532, 0.1177, 0.3217], ["O", "1a", 0.1628, 0.7614, 0.3865], ["O", "1a", 0.1593, 0.8335, 0.2342], ["O", "1a", 0.1938, 0.6028, 0.5061], ["O", "1a", 0.2252, 0.2024, 0.946], ["O", "1a", 0.2327, 0.407, 0.6796], ["O", "1a", 0.2357, 0.3003, 0.7982], ["O", "1a", 0.2945, 0.865, 0.0103], ["O", "1a", 0.2966, 0.9541, 0.8564], ["O", "1a", 0.3054, 0.7625, 0.1238], ["O", "1a", 0.3386, 0.536, 0.2941], ["O", "1a", 0.3734, 0.4078, 0.4135], ["O", "1a", 0.388, 0.0683, 0.4811], ["O", "1a", 0.4028, 0.0089, 0.6422], ["O", "1a", 0.4027, 0.3687, 0.5769], ["O", "1a", 0.4438, 0.8414, 0.7572], ["O", "1a", 0.4663, 0.6496, 0.9218], ["O", "1a", 0.4731, 0.4564, 0.1962], ["O", "1a", 0.4883, 0.555, 0.0481], ["O", "1a", 0.5304, 0.1952, 0.1043], ["O", "1a", 0.5327, 0.1291, 0.2585], ["O", "1a", 0.5559, 0.0115, 0.3788], ["O", "1a", 0.5919, 0.8156, 0.5481], ["O", "1a", 0.6299, 0.6677, 0.6707], ["O", "1a", 0.6456, 0.3273, 0.7331], ["O", "1a", 0.6525, 0.6142, 0.822], ["O", "1a", 0.6539, 0.2591, 0.8876], ["O", "1a", 0.6823, 0.0989, 0.0081], ["O", "1a", 0.6976, 0.9175, 0.1693], ["O", "1a", 0.7291, 0.71, 0.446], ["O", "1a", 0.7413, 0.8057, 0.296], ["O", "1a", 0.791, 0.3635, 0.505], ["O", "1a", 0.8019, 0.4606, 0.3561], ["O", "1a", 0.8102, 0.2613, 0.632], ["O", "1a", 0.8316, 0.0376, 0.7946], ["O", "1a", 0.852, 0.8461, 0.0719], ["O", "1a", 0.8632, 0.9067, 0.9145], ["O", "1a", 0.8897, 0.568, 0.9808], ["O", "1a", 0.9134, 0.488, 0.1365], ["O", "1a", 0.9455, 0.3479, 0.2563], ["O", "1a", 0.9725, 0.1528, 0.421], ["O", "1a", 0.9734, 0.9499, 0.6994], ["O", "1a", 0.998, 0.0534, 0.5482]], "relaxed_in": "r²SCAN", "starting_structure": "a calculated one from the Materials Project"}, "ground_state": {"method": "r²SCAN", "program": "dft", "energy_above_hull_meV_per_atom": 12, "magnetic_order": "none"}, "notes_on_the_results": {"notes": ["By Löwdin's projections, Nb1's d orbitals hold 3.00 electrons, and dxy + dx²−y² − (dxz + dyz)/2 − dz² is +0.07, with z along the axis of Vzz; Nb4's d orbitals hold 2.99 electrons, and dxy + dx²−y² − (dxz + dyz)/2 − dz² is +0.07, with z along the axis of Vzz; Nb5's d orbitals hold 2.99 electrons, and dxy + dx²−y² − (dxz + dyz)/2 − dz² is +0.06, with z along the axis of Vzz. These counts move charge from anions to cations, so they compare only between sites with like neighbours, and to about 0.03 electron. A positive imbalance makes Vzz more positive, but uneven p orbitals, which aren't counted, often outweigh it.", "Where the asymmetry is near 1, Vzz's sign and axis say little."]}, "run_times": {"this_property": ["r²SCAN single point with electric field gradients (76 atoms, 50 k-points): 1.9 min on 16 vCPUs (AMD EPYC).", "r²SCAN single point (76 atoms, 50 k-points): 3.3 min on 16 vCPUs (AMD EPYC).", "Together these used 83 vCPU-minutes."]}}